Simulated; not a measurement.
{"formula": "SrVO2(PO4)", "space_group": "P2_1/c", "property": "quasiparticle band gap", "method": {"name": "G₀W₀ from r²SCAN with the DFT code's correction for the incomplete basis, without phonons or spin–orbit coupling, but for the values that name the coupling", "program": "The DFT code, with the basis correction from", "known_error": "In our tests on 28 compounds of Ti, V or Cr, G₀W₀ from r²SCAN with the basis correction and the self-energy's diagonal alone missed 9 measured band gaps by 0.3 eV on average (by 6% in the median) and by 0.9 at worst, and was too wide in 7 and too narrow in 2. It lay from 0.27 eV below to 2.61 eV above the 19 measured optical gaps, which excitons can lower, and differed from them by 32% in the median. Spin–orbit coupling was included in 24 of those tests."}, "notes": ["For the gap with spin–orbit coupling, each band edge is moved as the coupling moves it in r²SCAN.", "Excitons absorb light below this gap: by some tens of meV in a covalent semiconductor, by up to several tenths of an eV in an oxide, and by 1 to 4 eV where molecular ions or separate groups, such as NO₂⁻ or VO₄³⁻, hold them.", "Coordinates of k are in the reciprocal axes of the conventional cell."], "values": {"band_gap_eV": 4.85, "gap_type": "indirect", "valence_top_at": "Γ", "conduction_bottom_at": "zone-boundary point k = (0.5, 0, 0)", "least_direct_gap_eV": 4.94, "least_direct_gap_at": "Γ", "numerical_error_eV": 0.25, "quasiparticle_weight_at_valence_top": 0.76, "quasiparticle_weight_at_conduction_bottom": 0.73, "gap_between_the_same_states_in_r²SCAN_eV": 2.78, "gap_between_the_same_states_with_bare_exchange_eV": 15.5, "band_gap_with_spin_orbit_eV": 4.84, "least_direct_gap_with_spin_orbit_eV": 4.94}, "structure": {"cell": {"a": 5.492, "b": 9.799, "c": 8.493, "beta": 91.08}, "sites": [["Sr", "4e", 0.1468, 0.1875, 0.425], ["V", "4e", 0.338, 0.59, 0.4116], ["P", "4e", 0.3362, 0.608, 0.7851], ["O", "4e", 0.0819, 0.6349, 0.3293], ["O", "4e", 0.1185, 0.5781, 0.8851], ["O", "4e", 0.257, 0.6617, 0.6182], ["O", "4e", 0.3106, 0.0735, 0.9672], ["O", "4e", 0.4739, 0.0311, 0.2702], ["O", "4e", 0.4924, 0.2169, 0.6411]], "relaxed_in": "r²SCAN", "starting_structure": "a measured one from the Crystallography Open Database"}, "ground_state": {"method": "r²SCAN", "program": "dft", "energy_above_hull_meV_per_atom": 0, "band_gap_eV": 2.78, "magnetic_order": "none"}, "notes_on_the_results": {"notes": ["On 16 k-points, with the screening and the empty bands cut off at 100 eV, G₀W₀'s gap is an unconverged 5.10 eV between the final edge states. Extrapolating the mesh, from 8 and 16 points, changes that by 0.00 eV. The DFT code's own correction for the incomplete basis, taken from two further runs on that finer mesh, one without it and one with it and with the program's own choice of bands and screening cutoff, changes it by −0.26 eV. The numerical error is about ±0.25 eV, mostly from the basis. The basis's share of that error isn't measured for this crystal, but is taken as 40% of the correction, and at least 0.25 eV.", "The compact d levels of V converge very slowly with the basis in GW, so where they form a band edge, the gap rests on the DFT code's correction for that basis, and may be off by a few tenths of an eV. Its accuracy isn't established for V, where the error may be larger.", "Spin–orbit coupling changes r²SCAN's gap by under 0.02 eV.", "As is usual, this G₀W₀ takes only the self-energy's diagonal, and linearises the quasiparticle equation. The weights Z are from the runs without the basis correction.", "The DFT code gives the quasiparticle levels and their correction for the basis, and our own scripts extrapolate them in k-points and interpolate them onto a denser mesh of k-points."]}, "run_times": {"this_property": ["G₀W₀@r²SCAN quasiparticle energies with their ground state (36 atoms, 8 k-points, 1,166 bands, 100 eV screening cutoff): 40 s on 16 vCPUs (Intel Xeon).", "G₀W₀@r²SCAN quasiparticle energies with their ground state (36 atoms, 16 k-points, 1,166 bands, 100 eV screening cutoff): 44 s on 60 vCPUs (Intel Xeon).", "r²SCAN single point with band energies (36 atoms, 24 k-points, bands at 4 k-points): 10 s on 16 vCPUs (Intel Xeon).", "G₀W₀@r²SCAN quasiparticle energies without the basis correction, with their ground state (36 atoms, 16 k-points, 1,166 bands, 100 eV screening cutoff): 3.9 min on 4 vCPUs (Intel Xeon).", "G₀W₀@r²SCAN quasiparticle energies with the basis correction, with their ground state (36 atoms, 16 k-points, 746 bands, 101 eV screening cutoff): 4.0 min on 4 vCPUs (Intel Xeon).", "r²SCAN+SOC single point with band energies (36 atoms, 24 k-points, with a search for the band edges over many further k-points): 20 s on 16 vCPUs (AMD EPYC).", "Together these used 94 vCPU-minutes."]}}